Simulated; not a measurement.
{"formula": "Ti4NiAu", "space_group": "P4/mmm", "property": "altermagnetism and spin splitting", "method": {"name": "r²SCAN", "program": "dft", "known_error": "Its classing of a given order agreed with a second analysis for all 137 antiferromagnets in our tests, so it is as sure as the calculated order and structure."}, "notes": ["The values leave out spin–orbit coupling."], "caution": "The crystal's structure or ground state is in some doubt; see the notes after the results.", "values": {"is_altermagnet": false, "largest_spin_moment_within_a_sphere_μB": 0.29}, "structure": {"cell": {"a": 2.99, "c": 10.559}, "sites": [["Ti", "2g", 0, 0, 0.3187], ["Ti", "2h", 0.5, 0.5, 0.1447], ["Ni", "1a", 0, 0, 0], ["Au", "1d", 0.5, 0.5, 0.5]], "relaxed_in": "r²SCAN", "starting_structure": "a calculated one from the Open Quantum Materials Database"}, "ground_state": {"method": "r²SCAN", "program": "dft", "energy_above_hull_meV_per_atom": 64, "magnetic_order": "antiferromagnetic", "kind_of_order_is_decided_in_this_method": false}, "notes_on_the_results": {"notes": ["In the calculated order, spins are opposed in all of the Ni–Ni pairs at 2.99 Å and in all of the Ti1–Ti1 pairs at 2.99 Å. An element's sites are numbered as they come in the structure. The real crystal's pattern can be another.", "It isn't an altermagnet, since a translation takes one spin's atoms to the other's, which makes the two spins' bands the same at every k-point. None of the orders that were searched is one.", "The remaining notes are on the crystal's structure and ground state.", "The magnetic order is undecided, since the lowest states are too close to rank with confidence. Only some starts reach its moments, and DFT often gives such a metal moments that the real one lacks, so this one's may not be real."]}}